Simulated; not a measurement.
{"formula": "MgNbNi6", "space_group": "P4/mmm", "property": "optical response and colour of a metal", "method": {"name": "r²SCAN", "program": "dft", "known_error": "In our tests on 21 metals, its reflectance near 633 nm missed the measured one by 4 percentage points in the median, but by 19 to 28 in copper, TiN and AuAl₂, and in an earlier test by 38 in VN."}, "notes": ["The spectrum is that of independent particles, without local fields or spin–orbit coupling. The free electrons' damping isn't calculated, but taken as 0.1 eV. The transitions between bands are smeared by 0.1 eV, and their lifetimes, which would smooth peaks and dips, are left out.", "A reflectance is a flat surface's at normal incidence, and the colour is that of its mirror reflection in daylight. They and ε are means over polarisations. The film is free-standing and has that mean ε, and the sunlight is AM1.5G. The sphere is far smaller than the wavelength, and a value for a range is a mean over photon energy.", "These are the figures of the magnetic order that is given, and can change much with that order. The plasma energy and colour can be far off if the moments are false.", "The lowest plasmon is taken as the first energy at which ε₁ rises through zero with an ε₂ under 2, or under 5 if that zero is sharp. The strongest peak of energy loss can lie far higher. Over 8 eV ε₁ often grazes zero, so the plasmon can be many eV wide, and another zero could have counted. Its energy hasn't been tested against measurement."], "caution": "The crystal's structure or ground state is in some doubt; see the notes after the results.", "structure": {"cell": {"a": 3.636, "c": 7.159}, "sites": [["Mg", "1a", 0, 0, 0], ["Nb", "1b", 0, 0, 0.5], ["Ni", "1c", 0.5, 0.5, 0], ["Ni", "1d", 0.5, 0.5, 0.5], ["Ni", "4i", 0, 0.5, 0.2518]], "relaxed_in": "r²SCAN", "starting_structure": "a guess, made by putting other elements into a known structure and scaling its cell"}, "values": {"unscreened_plasma_energy_of_free_electrons_eV": 2.66, "least_unscreened_plasma_energy_over_polarisations_eV": 1.78, "polarisation_of_plasmon_and_onset": "across c", "lowest_plasmon_eV": 10.46, "interband_onset_eV": null, "reflectance_percent": {"450 nm": 62, "550 nm": 64, "633 nm": 68, "650 nm": 68}, "permittivity_at_633_nm": {"ε1": -8.4, "ε2": 40}, "interband_ε2": {"0.5 eV": 28, "0.75 eV": 38, "1 eV": 51, "1.25 eV": 54, "1.5 eV": 49, "2 eV": 38, "3 eV": 18, "5 eV": 6.5}, "plasmonic_quality_−ε1/ε2_at_633_nm": 0.21, "colour_CIELAB": {"L*": 84, "a*": 3, "b*": 2, "C*": 4}, "sunlight_absorbed_by_an_opaque_piece_percent": 36, "daylight_through_a_10_nm_film_percent": 14, "width_of_hyperbolic_range_eV": 0.0, "absorption_of_a_small_sphere_in_water_um2_per_um3": {"400 to 700 nm": 10, "700 to 1350 nm": 2.4}, "mean_interband_ε2_from_800_to_2500_nm": 45}, "ground_state": {"method": "r²SCAN", "program": "dft", "energy_above_hull_meV_per_atom": 6, "magnetic_order": "ferromagnetic"}, "notes_on_the_results": {"notes": ["The free electrons' plasma energy is 2.66 eV (3.0 across c and 1.8 along c). The plasmon is given for light polarised across c, where the crystal conducts best. That polarisation's ε₁ first rises through zero at 0.39 eV, but with an ε₂ of 38 that is too damped to count as a plasmon. The lowest zero that is sharp, or has little loss, is the plasmon at 10.46 eV.", "Up to 8 eV, the mean ε₂ of the transitions between bands has a local peak of 56 at 1.2 eV. For light polarised across c, the ε₂ of the transitions between bands is already over 1 at 0.3 eV, the lowest energy that is looked at, so no onset is given. A clear window, in which it stays under 1 just above the plasmon, is looked for only where the plasmon lies under 5 eV.", "The absorption of a small sphere of it in water has no strong, clear peak between 0.5 and 5 eV, but rises to 77 μm² per μm³ by 5 eV. The sphere's plasmon needs ε₁ near −3.5 and a small ε₂.", "From 0.3 eV, the lowest energy that is looked at, to 0.39 eV, ε₁ is negative for one polarisation and positive for another. But to count as hyperbolic it has to be larger in size than ε₂ in both, and no such range is 0.05 eV wide. Within that stretch it comes nearest at 0.30 eV, where ε is −35 + 56i across c and 30 + 49i along c.", "The remaining notes are on the crystal's structure and ground state.", "DFT often gives a metal weak moments that the real one lacks, so this one's may not be real."]}, "run_times": {"this_property": ["r²SCAN single point with independent-particle optics (8 atoms, 968 k-points, 484-point k-mesh for the optics, 133 bands, k·p interpolation between the k-points, spin-polarised): 2.1 min on 4 vCPUs (AMD EPYC)."]}}